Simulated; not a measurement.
{"material": "amorphous Nb₀.₉In₀.₁O₂.₄ on 4H-SiC", "family": "amorphous insulators on GaN and silicon carbide", "design": {"channel": "4H-SiC", "host": "Nb", "guest": "In", "share": 0.1, "nitrogen": 0}, "what": "one periodic stack of amorphous Nb₀.₉In₀.₁O₂.₄ and 4H-SiC(0001), with two interfaces", "formula": "In3Nb25C120H24O79Si120", "method": "Quenched from the melt with the learned potential PET-MAD, and partly relaxed in r²SCAN with the channel's inner planes held. The barriers use this stack's line-up, HSE06 edges for the channel, and dielectric-dependent PBE0 edges for the vibrating glass. The channel is two mirrored halves, whose backs are capped with hydrogen and face each other across a gap.", "check_against_measurements": {"summary": "Barriers for holes were compared with 18 photoemission values from three groups, mostly of simple oxides on GaN. A change of insulator within one group's values was 0.63 eV off, against 1.03 eV for predicting no change, but among the metal oxides alone it was hardly better than predicting no change. Barriers for electrons failed the same check (1.6 eV off, no better than no change), and oxynitrides, the interface's own dipole and the other properties are unchecked.", "properties": {"barrier for holes": {"bar": "missed, with an error in a change of 0.63 eV, where 0.5 was allowed and predicting no change gives 1.03", "least_change_taken_as_resolved": "0.65 eV"}}, "failed": {"barrier for electrons": "an error in a change of 1.63 eV, against a bar of 0.50 and 1.60 for predicting no change"}}, "known_limit": "Against 12 measured cases on GaN and SiC, ten of this method's conduction edges were within about 0.8 eV, as often high as low. MgO's was about 3 eV too low, and that of an oxide of Al and Ti 1.5 eV too high. So a change in the barrier for electrons between insulators was no better than predicting none.", "caveats": ["By our own rule, a cell is partly crystallised if its cations' strongest Bragg peak is over half a perfect crystal's. Glassy ones have 0.15 to 0.4 of it, and some lie between.", "The hybrid's gaps of these glasses can miss those of real films by about 2 eV either way. Silica's is 9.9 eV against a measured 8.9 (Afanas'ev and Stesmans, 2000), and MgO's barriers on GaN are 2.3 eV for holes and 0.1 for electrons, against a measured 1.2 and 2.8 (Supardan and colleagues, 2019)."], "quench_ps": 13.8, "partly_crystallised": false, "strongest_bragg_peak_of_the_cations": 0.328, "barriers_ev": {"electrons": -0.859, "holes": 2.954}, "r2scan_gap_at_one_k_point_ev": 1.18, "largest_force_left_ev_angstrom": 1.494, "structure_from_learned_potential": {"lattice_angstrom": [[9.228, 5.328, 0.0], [-9.228, 5.328, 0.0], [0.0, 0.0, 50.845]], "sites_fractional": [["Si", 0.9971, 0.5007, 0.539], ["Si", 0.1663, 0.8368, 0.54], ["Si", 0.002, 0.0016, 0.5404], ["Si", 0.167, 0.3393, 0.5404], ["Si", 0.3304, 0.6674, 0.5387], ["Si", 0.3352, 0.1681, 0.5391], ["Si", 0.4967, 0.4988, 0.5371], ["Si", 0.6636, 0.8331, 0.539], ["Si", 0.4998, 0.0054, 0.5398], ["Si", 0.6674, 0.3349, 0.5386], ["Si", 0.8281, 0.6671, 0.5396], ["Si", 0.8337, 0.168, 0.5381], ["C", 0.1638, 0.6682, 0.527], ["C", 0.3327, 0.0007, 0.5264], ["C", 0.1673, 0.17, 0.5277], ["C", 0.3323, 0.502, 0.5259], ["C", 0.499, 0.8366, 0.5275], ["C", 0.5005, 0.3338, 0.5261], ["C", 0.6644, 0.6681, 0.5259], ["C", 0.8329, 0.9995, 0.5276], ["C", 0.667, 0.168, 0.5261], ["C", 0.8321, 0.5031, 0.5268], ["C", 0.9972, 0.8329, 0.5273], ["C", 0.9994, 0.3352, 0.5263], ["Si", 0.1659, 0.667, 0.4898], ["Si", 0.3331, 0.9999, 0.4897], ["Si", 0.1667, 0.1673, 0.4902], ["Si", 0.3327, 0.5, 0.4893], ["Si", 0.4998, 0.8341, 0.4899], ["Si", 0.4999, 0.333, 0.4893], ["Si", 0.6665, 0.6672, 0.4893], ["Si", 0.8335, 0.9997, 0.4899], ["Si", 0.6665, 0.1668, 0.4894], ["Si", 0.8332, 0.5007, 0.4896], ["Si", 0.9995, 0.8332, 0.4901], ["Si", 0.0002, 0.3338, 0.4896], ["C", 0.1667, 0.5, 0.4772], ["C", 0.3333, 0.8333, 0.4772], ["C", 0.1667, 1.0, 0.4772], ["C", 0.3333, 0.3333, 0.4772], ["C", 0.5, 0.6667, 0.4772], ["C", 0.5, 0.1667, 0.4772], ["C", 0.6667, 0.5, 0.4772], ["C", 0.8333, 0.8333, 0.4772], ["C", 0.6667, 1.0, 0.4772], ["C", 0.8333, 0.3333, 0.4772], ["C", 0.0, 0.6667, 0.4772], ["C", 0.0, 0.1667, 0.4772], ["Si", 0.1667, 0.5, 0.4399], ["Si", 0.3333, 0.8333, 0.4399], ["Si", 0.1667, 1.0, 0.4399], ["Si", 0.3333, 0.3333, 0.4399], ["Si", 0.5, 0.6667, 0.4399], ["Si", 0.5, 0.1667, 0.4399], ["Si", 0.6667, 0.5, 0.4399], ["Si", 0.8333, 0.8333, 0.4399], ["Si", 0.6667, 1.0, 0.4399], ["Si", 0.8333, 0.3333, 0.4399], ["Si", 0.0, 0.6667, 0.4399], ["Si", 0.0, 0.1667, 0.4399], ["C", 0.1667, 0.6667, 0.4275], ["C", 0.3333, 0.0, 0.4275], ["C", 0.1667, 0.1667, 0.4275], ["C", 0.3333, 0.5, 0.4275], ["C", 0.5, 0.8333, 0.4275], ["C", 0.5, 0.3333, 0.4275], ["C", 0.6667, 0.6667, 0.4275], ["C", 0.8333, 0.0, 0.4275], ["C", 0.6667, 0.1667, 0.4275], ["C", 0.8333, 0.5, 0.4275], ["C", 0.0, 0.8333, 0.4275], ["C", 0.0, 0.3333, 0.4275], ["Si", 0.1667, 0.6667, 0.3904], ["Si", 0.3333, 0.0, 0.3904], ["Si", 0.1667, 0.1667, 0.3904], ["Si", 0.3333, 0.5, 0.3904], ["Si", 0.5, 0.8333, 0.3904], ["Si", 0.5, 0.3333, 0.3904], ["Si", 0.6667, 0.6667, 0.3904], ["Si", 0.8333, 0.0, 0.3904], ["Si", 0.6667, 0.1667, 0.3904], ["Si", 0.8333, 0.5, 0.3904], ["Si", 0.0, 0.8333, 0.3904], ["Si", 0.0, 0.3333, 0.3904], ["C", 1.0, 0.5, 0.3781], ["C", 0.1667, 0.8333, 0.3781], ["C", 0.0, 0.0, 0.3781], ["C", 0.1667, 0.3333, 0.3781], ["C", 0.3333, 0.6667, 0.3781], ["C", 0.3333, 0.1667, 0.3781], ["C", 0.5, 0.5, 0.3781], ["C", 0.6667, 0.8333, 0.3781], ["C", 0.5, 1.0, 0.3781], ["C", 0.6667, 0.3333, 0.3781], ["C", 0.8333, 0.6667, 0.3781], ["C", 0.8333, 0.1667, 0.3781], ["Si", 1.0, 0.5, 0.3409], ["Si", 0.1667, 0.8333, 0.3409], ["Si", 0.0, 0.0, 0.3409], ["Si", 0.1667, 0.3333, 0.3409], ["Si", 0.3333, 0.6667, 0.3409], ["Si", 0.3333, 0.1667, 0.3409], ["Si", 0.5, 0.5, 0.3409], ["Si", 0.6667, 0.8333, 0.3409], ["Si", 0.5, 1.0, 0.3409], ["Si", 0.6667, 0.3333, 0.3409], ["Si", 0.8333, 0.6667, 0.3409], ["Si", 0.8333, 0.1667, 0.3409], ["C", 0.1667, 0.6667, 0.3285], ["C", 0.3333, 0.0, 0.3285], ["C", 0.1667, 0.1667, 0.3285], ["C", 0.3333, 0.5, 0.3285], ["C", 0.5, 0.8333, 0.3285], ["C", 0.5, 0.3333, 0.3285], ["C", 0.6667, 0.6667, 0.3285], ["C", 0.8333, 0.0, 0.3285], ["C", 0.6667, 0.1667, 0.3285], ["C", 0.8333, 0.5, 0.3285], ["C", 0.0, 0.8333, 0.3285], ["C", 0.0, 0.3333, 0.3285], ["H", 0.1667, 0.6667, 0.3074], ["H", 0.3333, 0.0, 0.3074], ["H", 0.1667, 0.1667, 0.3074], ["H", 0.3333, 0.5, 0.3074], ["H", 0.5, 0.8333, 0.3074], ["H", 0.5, 0.3333, 0.3074], ["H", 0.6667, 0.6667, 0.3074], ["H", 0.8333, 0.0, 0.3074], ["H", 0.6667, 0.1667, 0.3074], ["H", 0.8333, 0.5, 0.3074], ["H", 0.0, 0.8333, 0.3074], ["H", 0.0, 0.3333, 0.3074], ["Si", 0.0002, 0.5066, 0.9996], ["Si", 0.1672, 0.836, 0.9998], ["Si", 0.0026, 0.0039, 0.9989], ["Si", 0.1643, 0.334, 0.9988], ["Si", 0.3375, 0.6721, 0.9987], ["Si", 0.3319, 0.1671, 0.0005], ["Si", 0.4996, 0.5007, 0.0011], ["Si", 0.6703, 0.8392, 0.001], ["Si", 0.5034, 0.0026, 0.9992], ["Si", 0.6646, 0.3346, 0.998], ["Si", 0.8313, 0.6674, 0.9998], ["Si", 0.8365, 0.1705, 0.9988], ["C", 0.1702, 0.6705, 0.012], ["C", 0.3347, 0.0006, 0.0124], ["C", 0.1665, 0.1695, 0.0128], ["C", 0.3319, 0.5022, 0.0116], ["C", 0.5017, 0.836, 0.0128], ["C", 0.4999, 0.3338, 0.0127], ["C", 0.6671, 0.6696, 0.0128], ["C", 0.8368, 0.0044, 0.0125], ["C", 0.6689, 0.1703, 0.0115], ["C", 0.8306, 0.5006, 0.0122], ["C", 0.9993, 0.8348, 0.0121], ["C", 0.0004, 0.3383, 0.012], ["Si", 0.1676, 0.6674, 0.0491], ["Si", 0.3336, 0.9998, 0.0492], ["Si", 0.1664, 0.1672, 0.0493], ["Si", 0.3325, 0.5002, 0.0489], ["Si", 0.5, 0.8338, 0.0494], ["Si", 0.5002, 0.3331, 0.0493], ["Si", 0.6671, 0.6673, 0.0496], ["Si", 0.8343, 0.0011, 0.0493], ["Si", 0.6673, 0.1677, 0.0487], ["Si", 0.8325, 0.4995, 0.0491], ["Si", 0.9998, 0.8337, 0.0491], ["Si", 0.9999, 0.3341, 0.0489], ["C", 0.1667, 0.5, 0.0618], ["C", 0.3333, 0.8333, 0.0618], ["C", 0.1667, 1.0, 0.0618], ["C", 0.3333, 0.3333, 0.0618], ["C", 0.5, 0.6667, 0.0618], ["C", 0.5, 0.1667, 0.0618], ["C", 0.6667, 0.5, 0.0618], ["C", 0.8333, 0.8333, 0.0618], ["C", 0.6667, 1.0, 0.0618], ["C", 0.8333, 0.3333, 0.0618], ["C", 0.0, 0.6667, 0.0618], ["C", 0.0, 0.1667, 0.0618], ["Si", 0.1667, 0.5, 0.099], ["Si", 0.3333, 0.8333, 0.099], ["Si", 0.1667, 1.0, 0.099], ["Si", 0.3333, 0.3333, 0.099], ["Si", 0.5, 0.6667, 0.099], ["Si", 0.5, 0.1667, 0.099], ["Si", 0.6667, 0.5, 0.099], ["Si", 0.8333, 0.8333, 0.099], ["Si", 0.6667, 1.0, 0.099], ["Si", 0.8333, 0.3333, 0.099], ["Si", 0.0, 0.6667, 0.099], ["Si", 0.0, 0.1667, 0.099], ["C", 0.1667, 0.6667, 0.1114], ["C", 0.3333, 0.0, 0.1114], ["C", 0.1667, 0.1667, 0.1114], ["C", 0.3333, 0.5, 0.1114], ["C", 0.5, 0.8333, 0.1114], ["C", 0.5, 0.3333, 0.1114], ["C", 0.6667, 0.6667, 0.1114], ["C", 0.8333, 0.0, 0.1114], ["C", 0.6667, 0.1667, 0.1114], ["C", 0.8333, 0.5, 0.1114], ["C", 0.0, 0.8333, 0.1114], ["C", 0.0, 0.3333, 0.1114], ["Si", 0.1667, 0.6667, 0.1486], ["Si", 0.3333, 0.0, 0.1486], ["Si", 0.1667, 0.1667, 0.1486], ["Si", 0.3333, 0.5, 0.1486], ["Si", 0.5, 0.8333, 0.1486], ["Si", 0.5, 0.3333, 0.1486], ["Si", 0.6667, 0.6667, 0.1486], ["Si", 0.8333, 0.0, 0.1486], ["Si", 0.6667, 0.1667, 0.1486], ["Si", 0.8333, 0.5, 0.1486], ["Si", 0.0, 0.8333, 0.1486], ["Si", 0.0, 0.3333, 0.1486], ["C", 1.0, 0.5, 0.1608], ["C", 0.1667, 0.8333, 0.1608], ["C", 0.0, 0.0, 0.1608], ["C", 0.1667, 0.3333, 0.1608], ["C", 0.3333, 0.6667, 0.1608], ["C", 0.3333, 0.1667, 0.1608], ["C", 0.5, 0.5, 0.1608], ["C", 0.6667, 0.8333, 0.1608], ["C", 0.5, 1.0, 0.1608], ["C", 0.6667, 0.3333, 0.1608], ["C", 0.8333, 0.6667, 0.1608], ["C", 0.8333, 0.1667, 0.1608], ["Si", 1.0, 0.5, 0.1981], ["Si", 0.1667, 0.8333, 0.1981], ["Si", 0.0, 0.0, 0.1981], ["Si", 0.1667, 0.3333, 0.1981], ["Si", 0.3333, 0.6667, 0.1981], ["Si", 0.3333, 0.1667, 0.1981], ["Si", 0.5, 0.5, 0.1981], ["Si", 0.6667, 0.8333, 0.1981], ["Si", 0.5, 1.0, 0.1981], ["Si", 0.6667, 0.3333, 0.1981], ["Si", 0.8333, 0.6667, 0.1981], ["Si", 0.8333, 0.1667, 0.1981], ["C", 0.1667, 0.6667, 0.2105], ["C", 0.3333, 0.0, 0.2105], ["C", 0.1667, 0.1667, 0.2105], ["C", 0.3333, 0.5, 0.2105], ["C", 0.5, 0.8333, 0.2105], ["C", 0.5, 0.3333, 0.2105], ["C", 0.6667, 0.6667, 0.2105], ["C", 0.8333, 0.0, 0.2105], ["C", 0.6667, 0.1667, 0.2105], ["C", 0.8333, 0.5, 0.2105], ["C", 0.0, 0.8333, 0.2105], ["C", 0.0, 0.3333, 0.2105], ["H", 0.1667, 0.6667, 0.2315], ["H", 0.3333, 0.0, 0.2315], ["H", 0.1667, 0.1667, 0.2315], ["H", 0.3333, 0.5, 0.2315], ["H", 0.5, 0.8333, 0.2315], ["H", 0.5, 0.3333, 0.2315], ["H", 0.6667, 0.6667, 0.2315], ["H", 0.8333, 0.0, 0.2315], ["H", 0.6667, 0.1667, 0.2315], ["H", 0.8333, 0.5, 0.2315], ["H", 0.0, 0.8333, 0.2315], ["H", 0.0, 0.3333, 0.2315], ["O", 0.7952, 0.8017, 0.72], ["Nb", 0.064, 0.6901, 0.7363], ["Nb", 0.8622, 0.6127, 0.843], ["O", 0.6539, 0.3352, 0.9661], ["Nb", 0.5438, 0.0791, 0.7212], ["O", 0.8384, 0.1731, 0.5705], ["O", 0.4263, 0.5856, 0.6119], ["O", 0.0894, 0.6218, 0.7681], ["O", 0.0797, 0.04, 0.8214], ["O", 0.8808, 0.5785, 0.7258], ["O", 0.7247, 0.4366, 0.8655], ["O", 0.751, 0.2892, 0.9124], ["O", 0.5092, 0.2319, 0.6582], ["O", 0.6775, 0.1331, 0.6923], ["O", 0.4775, 0.2011, 0.8439], ["Nb", 0.8769, 0.4649, 0.8946], ["O", 0.5641, 0.6664, 0.9257], ["Nb", 0.2316, 0.5335, 0.5992], ["O", 0.1464, 0.3211, 0.9673], ["O", 0.344, 0.0516, 0.617], ["O", 0.1711, 0.3646, 0.5714], ["Nb", 0.9143, 0.9401, 0.7422], ["O", 0.1913, 0.6809, 0.7111], ["Nb", 0.866, 0.3192, 0.5942], ["O", 0.6776, 0.6799, 0.6262], ["O", 0.9821, 0.4881, 0.5713], ["O", 0.6736, 0.8493, 0.9689], ["O", 0.3596, 0.0576, 0.9228], ["O", 0.6254, 0.6059, 0.6762], ["Nb", 0.6629, 0.2984, 0.6799], ["O", 0.5133, 0.9979, 0.9676], ["O", 0.0368, 0.8274, 0.6869], ["O", 0.011, 0.9971, 0.5722], ["O", 0.6531, 0.1503, 0.8094], ["O", 0.6934, 0.2295, 0.6146], ["O", 0.8102, 0.43, 0.8209], ["In", 0.1982, 0.2407, 0.851], ["O", 0.0193, 0.3602, 0.6143], ["O", 0.1236, 0.4835, 0.817], ["O", 0.8044, 0.5758, 0.9218], ["O", 0.0168, 0.8494, 0.62], ["Nb", 0.0006, 0.5115, 0.8006], ["Nb", 0.9885, 0.6706, 0.9428], ["O", 0.3205, 0.6655, 0.5703], ["Nb", 0.2001, 0.0255, 0.9404], ["O", 0.0408, 0.5791, 0.9174], ["Nb", 0.5261, 0.804, 0.9434], ["Nb", 0.3781, 0.7051, 0.7033], ["O", 0.5181, 0.3655, 0.9219], ["O", 0.3515, 0.167, 0.5708], ["O", 0.8991, 0.3236, 0.7793], ["O", 0.2347, 0.1158, 0.6711], ["Nb", 0.1345, 0.9711, 0.598], ["O", 0.966, 0.6603, 0.8728], ["Nb", 0.0007, 0.1837, 0.9411], ["In", 0.5702, 0.1619, 0.9369], ["O", 0.1929, 0.6413, 0.6186], ["Nb", 0.9012, 0.9182, 0.8122], ["O", 0.1426, 0.1436, 0.9242], ["Nb", 0.8629, 0.1683, 0.8881], ["Nb", 0.5086, 0.1773, 0.596], ["O", 0.3236, 0.1521, 0.9691], ["Nb", 0.5044, 0.5971, 0.6502], ["O", 0.8073, 0.0231, 0.8055], ["O", 0.0216, 0.3075, 0.9146], ["O", 0.674, 0.3299, 0.5707], ["O", 0.0561, 0.8449, 0.9246], ["O", 0.5089, 0.8822, 0.7195], ["O", 0.3878, 0.5703, 0.7193], ["O", 0.1535, 0.8363, 0.9677], ["O", 0.0126, 0.6835, 0.8177], ["O", 0.1649, 0.8511, 0.5717], ["O", 0.0667, 0.0797, 0.719], ["Nb", 0.6181, 0.5263, 0.9386], ["O", 0.5818, 0.2824, 0.7127], ["O", 0.8254, 0.0426, 0.7532], ["O", 0.7965, 0.6595, 0.572], ["O", 0.838, 0.048, 0.918], ["O", 0.8095, 0.4822, 0.6732], ["O", 0.3572, 0.4035, 0.6533], ["O", 0.4993, 0.4992, 0.5694], ["O", 0.8234, 0.6599, 0.9676], ["Nb", 0.1674, 0.0019, 0.7007], ["O", 0.3586, 0.6919, 0.9666], ["O", 0.177, 0.1568, 0.6177], ["O", 0.8009, 0.7494, 0.835], ["O", 0.4919, 0.3314, 0.613], ["O", 0.5081, 0.0309, 0.5716], ["O", 0.5416, 0.9366, 0.921], ["O", 0.9429, 0.376, 0.8724], ["O", 0.8516, 0.1718, 0.9671], ["O", 0.3456, 0.015, 0.7137], ["O", 0.6899, 0.1287, 0.8669], ["In", 0.8222, 0.6621, 0.6924], ["O", 0.0023, 0.5373, 0.9685], ["O", 0.4311, 0.7061, 0.6664], ["Nb", 0.656, 0.2466, 0.8433], ["Nb", 0.6357, 0.6537, 0.5905], ["O", 0.6553, 0.8155, 0.572], ["O", 0.6097, 0.1133, 0.7556], ["O", 0.0142, 0.0153, 0.9672], ["O", 0.5053, 0.5014, 0.9696], ["Nb", 0.7572, 0.1367, 0.7815], ["Nb", 0.3366, 0.2275, 0.6388], ["O", 0.084, 0.8731, 0.7394], ["O", 0.9556, 0.116, 0.8657], ["O", 0.9031, 0.8595, 0.7773]]}, "structure_after_r2scan": {"lattice_angstrom": [[9.228, 5.328, 0.0], [-9.228, 5.328, 0.0], [0.0, 0.0, 50.845]], "sites_fractional": [["Si", 0.9977, 0.498, 0.5388], ["Si", 0.1678, 0.8344, 0.5393], ["Si", 0.0036, 0.0004, 0.5399], ["Si", 0.1677, 0.3372, 0.5402], ["Si", 0.332, 0.6647, 0.5393], ["Si", 0.3363, 0.1667, 0.5389], ["Si", 0.4979, 0.4976, 0.5372], ["Si", 0.6657, 0.8326, 0.5387], ["Si", 0.5007, 0.0021, 0.539], ["Si", 0.6678, 0.3327, 0.5384], ["Si", 0.8323, 0.6663, 0.5382], ["Si", 0.8349, 0.1664, 0.5377], ["C", 0.1655, 0.6659, 0.5274], ["C", 0.334, 0.9996, 0.5263], ["C", 0.1687, 0.1687, 0.5278], ["C", 0.3338, 0.5005, 0.5262], ["C", 0.4997, 0.8338, 0.5276], ["C", 0.5015, 0.3331, 0.5263], ["C", 0.666, 0.6668, 0.5261], ["C", 0.8345, 0.9985, 0.5275], ["C", 0.6679, 0.1664, 0.5261], ["C", 0.833, 0.5006, 0.5267], ["C", 0.9997, 0.8326, 0.5269], ["C", 0.0003, 0.3335, 0.5262], ["Si", 0.1662, 0.6663, 0.4898], ["Si", 0.3333, 0.9998, 0.4895], ["Si", 0.167, 0.1672, 0.4901], ["Si", 0.3329, 0.4998, 0.4894], ["Si", 0.4998, 0.8333, 0.4898], ["Si", 0.5, 0.3329, 0.4893], ["Si", 0.6665, 0.6669, 0.4892], ["Si", 0.8337, 0.9995, 0.4897], ["Si", 0.6667, 0.1666, 0.4893], ["Si", 0.8333, 0.5001, 0.4894], ["Si", 0.0, 0.8332, 0.4897], ["Si", 0.0003, 0.3335, 0.4894], ["C", 0.1667, 0.5, 0.4772], ["C", 0.3333, 0.8333, 0.4772], ["C", 0.1667, 1.0, 0.4772], ["C", 0.3333, 0.3333, 0.4772], ["C", 0.5, 0.6667, 0.4772], ["C", 0.5, 0.1667, 0.4772], ["C", 0.6667, 0.5, 0.4772], ["C", 0.8333, 0.8333, 0.4772], ["C", 0.6667, 1.0, 0.4772], ["C", 0.8333, 0.3333, 0.4772], ["C", 0.0, 0.6667, 0.4772], ["C", 0.0, 0.1667, 0.4772], ["Si", 0.1667, 0.5, 0.4399], ["Si", 0.3333, 0.8333, 0.4399], ["Si", 0.1667, 1.0, 0.4399], ["Si", 0.3333, 0.3333, 0.4399], ["Si", 0.5, 0.6667, 0.4399], ["Si", 0.5, 0.1667, 0.4399], ["Si", 0.6667, 0.5, 0.4399], ["Si", 0.8333, 0.8333, 0.4399], ["Si", 0.6667, 1.0, 0.4399], ["Si", 0.8333, 0.3333, 0.4399], ["Si", 0.0, 0.6667, 0.4399], ["Si", 0.0, 0.1667, 0.4399], ["C", 0.1667, 0.6667, 0.4275], ["C", 0.3333, 0.0, 0.4275], ["C", 0.1667, 0.1667, 0.4275], ["C", 0.3333, 0.5, 0.4275], ["C", 0.5, 0.8333, 0.4275], ["C", 0.5, 0.3333, 0.4275], ["C", 0.6667, 0.6667, 0.4275], ["C", 0.8333, 0.0, 0.4275], ["C", 0.6667, 0.1667, 0.4275], ["C", 0.8333, 0.5, 0.4275], ["C", 0.0, 0.8333, 0.4275], ["C", 0.0, 0.3333, 0.4275], ["Si", 0.1667, 0.6667, 0.3904], ["Si", 0.3333, 0.0, 0.3904], ["Si", 0.1667, 0.1667, 0.3904], ["Si", 0.3333, 0.5, 0.3904], ["Si", 0.5, 0.8333, 0.3904], ["Si", 0.5, 0.3333, 0.3904], ["Si", 0.6667, 0.6667, 0.3904], ["Si", 0.8333, 0.0, 0.3904], ["Si", 0.6667, 0.1667, 0.3904], ["Si", 0.8333, 0.5, 0.3904], ["Si", 0.0, 0.8333, 0.3904], ["Si", 0.0, 0.3333, 0.3904], ["C", 1.0, 0.5, 0.3781], ["C", 0.1667, 0.8333, 0.3781], ["C", 0.0, 0.0, 0.3781], ["C", 0.1667, 0.3333, 0.3781], ["C", 0.3333, 0.6667, 0.3781], ["C", 0.3333, 0.1667, 0.3781], ["C", 0.5, 0.5, 0.3781], ["C", 0.6667, 0.8333, 0.3781], ["C", 0.5, 1.0, 0.3781], ["C", 0.6667, 0.3333, 0.3781], ["C", 0.8333, 0.6667, 0.3781], ["C", 0.8333, 0.1667, 0.3781], ["Si", 1.0, 0.5, 0.3409], ["Si", 0.1667, 0.8333, 0.3409], ["Si", 0.0, 0.0, 0.3409], ["Si", 0.1667, 0.3333, 0.3409], ["Si", 0.3333, 0.6667, 0.3409], ["Si", 0.3333, 0.1667, 0.3409], ["Si", 0.5, 0.5, 0.3409], ["Si", 0.6667, 0.8333, 0.3409], ["Si", 0.5, 1.0, 0.3409], ["Si", 0.6667, 0.3333, 0.3409], ["Si", 0.8333, 0.6667, 0.3409], ["Si", 0.8333, 0.1667, 0.3409], ["C", 0.1667, 0.6667, 0.3285], ["C", 0.3333, 0.0, 0.3285], ["C", 0.1667, 0.1667, 0.3285], ["C", 0.3333, 0.5, 0.3285], ["C", 0.5, 0.8333, 0.3285], ["C", 0.5, 0.3333, 0.3285], ["C", 0.6667, 0.6667, 0.3285], ["C", 0.8333, 0.0, 0.3285], ["C", 0.6667, 0.1667, 0.3285], ["C", 0.8333, 0.5, 0.3285], ["C", 0.0, 0.8333, 0.3285], ["C", 0.0, 0.3333, 0.3285], ["H", 0.1667, 0.6667, 0.3074], ["H", 0.3333, 0.0, 0.3074], ["H", 0.1667, 0.1667, 0.3074], ["H", 0.3333, 0.5, 0.3074], ["H", 0.5, 0.8333, 0.3074], ["H", 0.5, 0.3333, 0.3074], ["H", 0.6667, 0.6667, 0.3074], ["H", 0.8333, 0.0, 0.3074], ["H", 0.6667, 0.1667, 0.3074], ["H", 0.8333, 0.5, 0.3074], ["H", 0.0, 0.8333, 0.3074], ["H", 0.0, 0.3333, 0.3074], ["Si", 0.0009, 0.505, 0.001], ["Si", 0.1686, 0.8362, 0.0009], ["Si", 0.0011, 0.0038, 0.9998], ["Si", 0.1656, 0.3346, 0.0], ["Si", 0.3377, 0.6695, 0.9993], ["Si", 0.3316, 0.1656, 0.0006], ["Si", 0.4999, 0.4997, 0.0012], ["Si", 0.6687, 0.837, 0.0009], ["Si", 0.5027, 0.0031, 0.9993], ["Si", 0.6661, 0.3356, 0.9998], ["Si", 0.8321, 0.6664, 0.0003], ["Si", 0.8355, 0.1695, 0.0001], ["C", 0.171, 0.6702, 0.0122], ["C", 0.3349, 0.001, 0.0125], ["C", 0.1668, 0.1689, 0.0126], ["C", 0.3329, 0.5009, 0.0118], ["C", 0.5015, 0.8359, 0.0123], ["C", 0.499, 0.3327, 0.0126], ["C", 0.6675, 0.6686, 0.0125], ["C", 0.8352, 0.0027, 0.0124], ["C", 0.6689, 0.17, 0.0118], ["C", 0.8322, 0.5012, 0.0127], ["C", 0.9995, 0.835, 0.0118], ["C", 0.0008, 0.3372, 0.0123], ["Si", 0.1681, 0.6675, 0.0494], ["Si", 0.3338, 0.9998, 0.0495], ["Si", 0.1666, 0.167, 0.0495], ["Si", 0.3328, 0.4999, 0.0493], ["Si", 0.4999, 0.8337, 0.0494], ["Si", 0.4996, 0.3328, 0.0496], ["Si", 0.6671, 0.667, 0.0496], ["Si", 0.8337, 0.0004, 0.0495], ["Si", 0.6672, 0.1673, 0.0492], ["Si", 0.8327, 0.4997, 0.0496], ["Si", 0.9996, 0.8336, 0.0494], ["Si", 0.9999, 0.3339, 0.0495], ["C", 0.1667, 0.5, 0.0618], ["C", 0.3333, 0.8333, 0.0618], ["C", 0.1667, 1.0, 0.0618], ["C", 0.3333, 0.3333, 0.0618], ["C", 0.5, 0.6667, 0.0618], ["C", 0.5, 0.1667, 0.0618], ["C", 0.6667, 0.5, 0.0618], ["C", 0.8333, 0.8333, 0.0618], ["C", 0.6667, 1.0, 0.0618], ["C", 0.8333, 0.3333, 0.0618], ["C", 0.0, 0.6667, 0.0618], ["C", 0.0, 0.1667, 0.0618], ["Si", 0.1667, 0.5, 0.099], ["Si", 0.3333, 0.8333, 0.099], ["Si", 0.1667, 1.0, 0.099], ["Si", 0.3333, 0.3333, 0.099], ["Si", 0.5, 0.6667, 0.099], ["Si", 0.5, 0.1667, 0.099], ["Si", 0.6667, 0.5, 0.099], ["Si", 0.8333, 0.8333, 0.099], ["Si", 0.6667, 1.0, 0.099], ["Si", 0.8333, 0.3333, 0.099], ["Si", 0.0, 0.6667, 0.099], ["Si", 0.0, 0.1667, 0.099], ["C", 0.1667, 0.6667, 0.1114], ["C", 0.3333, 0.0, 0.1114], ["C", 0.1667, 0.1667, 0.1114], ["C", 0.3333, 0.5, 0.1114], ["C", 0.5, 0.8333, 0.1114], ["C", 0.5, 0.3333, 0.1114], ["C", 0.6667, 0.6667, 0.1114], ["C", 0.8333, 0.0, 0.1114], ["C", 0.6667, 0.1667, 0.1114], ["C", 0.8333, 0.5, 0.1114], ["C", 0.0, 0.8333, 0.1114], ["C", 0.0, 0.3333, 0.1114], ["Si", 0.1667, 0.6667, 0.1486], ["Si", 0.3333, 0.0, 0.1486], ["Si", 0.1667, 0.1667, 0.1486], ["Si", 0.3333, 0.5, 0.1486], ["Si", 0.5, 0.8333, 0.1486], ["Si", 0.5, 0.3333, 0.1486], ["Si", 0.6667, 0.6667, 0.1486], ["Si", 0.8333, 0.0, 0.1486], ["Si", 0.6667, 0.1667, 0.1486], ["Si", 0.8333, 0.5, 0.1486], ["Si", 0.0, 0.8333, 0.1486], ["Si", 0.0, 0.3333, 0.1486], ["C", 1.0, 0.5, 0.1608], ["C", 0.1667, 0.8333, 0.1608], ["C", 0.0, 0.0, 0.1608], ["C", 0.1667, 0.3333, 0.1608], ["C", 0.3333, 0.6667, 0.1608], ["C", 0.3333, 0.1667, 0.1608], ["C", 0.5, 0.5, 0.1608], ["C", 0.6667, 0.8333, 0.1608], ["C", 0.5, 1.0, 0.1608], ["C", 0.6667, 0.3333, 0.1608], ["C", 0.8333, 0.6667, 0.1608], ["C", 0.8333, 0.1667, 0.1608], ["Si", 1.0, 0.5, 0.1981], ["Si", 0.1667, 0.8333, 0.1981], ["Si", 0.0, 0.0, 0.1981], ["Si", 0.1667, 0.3333, 0.1981], ["Si", 0.3333, 0.6667, 0.1981], ["Si", 0.3333, 0.1667, 0.1981], ["Si", 0.5, 0.5, 0.1981], ["Si", 0.6667, 0.8333, 0.1981], ["Si", 0.5, 1.0, 0.1981], ["Si", 0.6667, 0.3333, 0.1981], ["Si", 0.8333, 0.6667, 0.1981], ["Si", 0.8333, 0.1667, 0.1981], ["C", 0.1667, 0.6667, 0.2105], ["C", 0.3333, 0.0, 0.2105], ["C", 0.1667, 0.1667, 0.2105], ["C", 0.3333, 0.5, 0.2105], ["C", 0.5, 0.8333, 0.2105], ["C", 0.5, 0.3333, 0.2105], ["C", 0.6667, 0.6667, 0.2105], ["C", 0.8333, 0.0, 0.2105], ["C", 0.6667, 0.1667, 0.2105], ["C", 0.8333, 0.5, 0.2105], ["C", 0.0, 0.8333, 0.2105], ["C", 0.0, 0.3333, 0.2105], ["H", 0.1667, 0.6667, 0.2315], ["H", 0.3333, 0.0, 0.2315], ["H", 0.1667, 0.1667, 0.2315], ["H", 0.3333, 0.5, 0.2315], ["H", 0.5, 0.8333, 0.2315], ["H", 0.5, 0.3333, 0.2315], ["H", 0.6667, 0.6667, 0.2315], ["H", 0.8333, 0.0, 0.2315], ["H", 0.6667, 0.1667, 0.2315], ["H", 0.8333, 0.5, 0.2315], ["H", 0.0, 0.8333, 0.2315], ["H", 0.0, 0.3333, 0.2315], ["O", 0.811, 0.7358, 0.7238], ["Nb", 0.0657, 0.6173, 0.7398], ["Nb", 0.8611, 0.5385, 0.8464], ["O", 0.6579, 0.3418, 0.9674], ["Nb", 0.5574, 0.0253, 0.7207], ["O", 0.8378, 0.1692, 0.5704], ["O", 0.3995, 0.5534, 0.6179], ["O", 0.0708, 0.541, 0.7735], ["O", 0.088, 0.0417, 0.825], ["O", 0.8905, 0.5158, 0.7256], ["O", 0.6802, 0.3819, 0.8556], ["O", 0.7389, 0.2464, 0.9126], ["O", 0.5079, 0.1848, 0.659], ["O", 0.6743, 0.068, 0.6903], ["O", 0.4549, 0.1226, 0.8382], ["Nb", 0.9167, 0.4392, 0.9046], ["O", 0.5905, 0.6332, 0.9246], ["Nb", 0.2266, 0.524, 0.5995], ["O", 0.1474, 0.3214, 0.9676], ["O", 0.3441, 0.0335, 0.6159], ["O", 0.1704, 0.3592, 0.5714], ["Nb", 0.9362, 0.88, 0.7441], ["O", 0.2039, 0.6087, 0.7181], ["Nb", 0.8653, 0.3147, 0.5938], ["O", 0.6699, 0.6581, 0.6244], ["O", 0.9805, 0.4816, 0.5712], ["O", 0.6706, 0.8412, 0.9685], ["O", 0.3457, 0.037, 0.9224], ["O", 0.648, 0.5722, 0.6735], ["Nb", 0.6657, 0.2404, 0.6786], ["O", 0.5086, 0.0047, 0.9676], ["O", 0.0446, 0.7641, 0.6874], ["O", 0.0127, 0.9931, 0.572], ["O", 0.6596, 0.0876, 0.8099], ["O", 0.6899, 0.2181, 0.6142], ["O", 0.8234, 0.366, 0.8192], ["In", 0.1073, 0.2134, 0.8434], ["O", 0.0159, 0.3479, 0.6139], ["O", 0.1334, 0.3817, 0.8237], ["O", 0.8208, 0.5272, 0.9255], ["O", 0.0121, 0.8333, 0.6181], ["Nb", 0.0151, 0.4415, 0.8064], ["Nb", 0.0045, 0.6734, 0.9454], ["O", 0.3278, 0.6586, 0.5711], ["Nb", 0.1945, 0.0212, 0.9404], ["O", 0.0832, 0.5967, 0.9205], ["Nb", 0.5224, 0.7483, 0.9434], ["Nb", 0.3959, 0.6476, 0.7081], ["O", 0.5283, 0.3369, 0.9237], ["O", 0.3552, 0.1657, 0.5709], ["O", 0.9211, 0.2461, 0.7849], ["O", 0.2335, 0.0573, 0.6716], ["Nb", 0.1324, 0.9605, 0.597], ["O", 0.9367, 0.5967, 0.8786], ["Nb", 0.0028, 0.1808, 0.9446], ["In", 0.5557, 0.1582, 0.9394], ["O", 0.1774, 0.6308, 0.6167], ["Nb", 0.9208, 0.8728, 0.8142], ["O", 0.1409, 0.147, 0.9246], ["Nb", 0.8261, 0.1413, 0.8923], ["Nb", 0.5083, 0.1663, 0.5946], ["O", 0.3199, 0.1487, 0.9686], ["Nb", 0.5044, 0.5551, 0.6503], ["O", 0.7913, 0.9322, 0.8077], ["O", 0.9983, 0.3114, 0.9169], ["O", 0.67, 0.3248, 0.5708], ["O", 0.0402, 0.8393, 0.926], ["O", 0.5252, 0.8297, 0.7228], ["O", 0.4256, 0.5214, 0.7229], ["O", 0.1563, 0.8368, 0.9681], ["O", 0.0451, 0.6018, 0.826], ["O", 0.1673, 0.8462, 0.5711], ["O", 0.0798, 0.0148, 0.7204], ["Nb", 0.6323, 0.4983, 0.9416], ["O", 0.5942, 0.226, 0.7126], ["O", 0.8432, 0.9767, 0.7566], ["O", 0.8113, 0.6599, 0.5712], ["O", 0.8335, 0.0369, 0.9203], ["O", 0.8166, 0.4234, 0.6736], ["O", 0.3653, 0.3636, 0.6588], ["O", 0.5048, 0.5013, 0.57], ["O", 0.829, 0.6556, 0.9673], ["Nb", 0.179, 0.9402, 0.6999], ["O", 0.3563, 0.6743, 0.9668], ["O", 0.1749, 0.1383, 0.6201], ["O", 0.839, 0.6983, 0.8339], ["O", 0.4881, 0.3144, 0.6161], ["O", 0.5084, 0.0239, 0.5712], ["O", 0.5216, 0.8686, 0.9208], ["O", 0.909, 0.3482, 0.8721], ["O", 0.8534, 0.1702, 0.9679], ["O", 0.357, 0.953, 0.713], ["O", 0.6667, 0.0758, 0.8679], ["In", 0.8278, 0.6031, 0.6925], ["O", 0.0048, 0.5312, 0.9694], ["O", 0.4382, 0.6578, 0.6713], ["Nb", 0.636, 0.187, 0.8414], ["Nb", 0.6533, 0.6555, 0.5885], ["O", 0.6619, 0.8167, 0.5719], ["O", 0.6418, 0.0723, 0.7547], ["O", 0.0099, 0.0199, 0.9673], ["O", 0.5087, 0.502, 0.9692], ["Nb", 0.7634, 0.0691, 0.7824], ["Nb", 0.3363, 0.194, 0.6398], ["O", 0.094, 0.8027, 0.7413], ["O", 0.9695, 0.1282, 0.8713], ["O", 0.9506, 0.8234, 0.7814]]}, "definitions": "The barrier for holes is the channel's valence edge less the insulator's, and that for electrons is the insulator's conduction edge less the channel's. By our own rule, the glass's valence edge passes over one filled level for every 20 anions, which in oxides usually puts it 0.2 to 0.7 eV under the highest, and with nitrogen can put it further. Its conduction edge passes over up to as many empty levels that are spread over fewer than ten atoms.", "run_times": ["r²SCAN and HSE06 on the channel's crystal (8 atoms): 8 s on 16 vCPUs (Intel Xeon).", "melt, quench and vibrations of the glass with PET-MAD, 6 runs (102 atoms): 1,873 to 2,025 s each on 4 vCPUs (AMD EPYC).", "r²SCAN relaxation of the glass in the DFT code, 6 runs (102 atoms): 203 to 1,631 s each on 16 vCPUs (Intel Xeon).", "levels of the glass in the DFT code, once with HSE06 and twice with dielectric-dependent PBE0, 6 runs (102 atoms): 338 to 811 s each on 16 vCPUs (AMD EPYC, Intel Xeon).", "melt and quench of the insulator on the channel with PET-MAD, 10 runs (275 atoms): 1,117 to 1,747 s each on 16 vCPUs (AMD EPYC, Intel Xeon).", "r²SCAN relaxation of the stack in the DFT code, 10 runs (371 atoms): 229 to 821 s each on 16 vCPUs (AMD EPYC, Intel Xeon)."]}